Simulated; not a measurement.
{"film": "amorphous GeSe₂", "guest": "Mg", "charge": "0", "method": "Plane-wave PAW DFT in our DFT code, at Γ, in fixed periodic cells with one added atom of the guest. Many starts were proposed by a learned potential, and r²SCAN found every structure here, with a cutoff of 330 eV, coarse grids and a held total spin. Energies are single points at those structures, with a free spin and the program's search for lower electronic states, in r²SCAN, r²SCAN+rVV10 and PBEsol at 570 eV, and in HSE06 and DD-PBE0 at 510 eV. (The cutoffs are smooth, and the program's warnings quote their upper ends, 10% higher.) Another method may prefer another site, spin or path than r²SCAN's. DD-PBE0 is PBE0 with 1/ε∞ of exact exchange, here 0.18. A full shell with a wide gap was tested for a magnetic state only in r²SCAN. There is no spin–orbit coupling, and no thermal or zero-point term. A cell's highest filled and lowest empty Kohn–Sham levels are given where they lie at the guest, shifted for its images, which can put them outside the gap.", "cells": "The film is modelled by 6 periodic cells, with no surface, which were chosen from 10 for a low energy and a wide gap. First a learned NEP potential quenched them from the melt at a median rate of about 0.5 K/ps under 0.3 GPa, and the learned PET-MAD-S 1.6 annealed those. r²SCAN, in an earlier build of our DFT code, then aged each by keeping whichever of over 100 local disturbances lowered it, and r²SCAN+rVV10 relaxed it to zero stress. This record uses 3 of them. ", "check_against_measurements": "This film and charge haven't been checked. In the method's main check, which it missed, singly charged ions' barriers in SiO₂ and As₂Se₃ were about a quarter too low. Six looser comparisons were from 56% too low to 31% too high, and four disputed or doubtful measurements were missed by factors of 2 to 9.", "known_errors": "Cells' barriers scatter by a median 21% of their mean. A missed chain leaves a barrier too high, and a missed site too low. Searched twice as hard from another seed, 11 barriers under 2.8 eV moved by a mean of 7% (37% at worst). Higher ones are usually too high: 11 moved by a mean of 12% (39% at worst), mostly downwards. The RPA, at r²SCAN's structures, differed from 113 full shells' barriers by a mean of 4%, and VASP's r²SCAN from 14 barriers by 1%. In cells four times as large, 9 barriers at charge +1 moved by a mean of 1.4%, and 3 other saddles weren't found again. Real films have rarer and deeper traps, and other defects, than a few small cells do.", "film_alone": {"atoms_in_a_cell": {"Ge": 34, "Se": 68}, "density_g_per_cm3": 4.15, "r²SCAN_permittivity_at_Γ_as_a_median_of_three_cells": {"static": 7.86, "optical": 5.7}, "flaws_summed_over_these_cells": {"Ge with 2 bonds": 5, "Ge with 3 bonds": 3, "Se with 3 bonds": 4, "Se with 1 bonds": 1}}, "definitions": "A cell's barrier is the highest top on the lowest chain of hops found that takes the guest from its lowest site to a site at least 10 Å away, and counts from the lowest site. The search, in r²SCAN, pulled the guest from the low sites in many directions, ran elastic bands between some of them, converged the saddles that mattered, and relaxed to both sides of each. The other methods were run only at the first site and r²SCAN's one or two highest tops, so they can miss their own highest. It's that atom's own barrier, with no field and no other defect. The charge is the whole cell's, and the barrier has no correction for its images. The film's strain energy is that of its atoms as they stand, with the guest taken away, over the untouched film. Its lasting change compares the last site with the first, each emptied and relaxed. Two of the film's atoms count as bonded up to 0.33 Å over their covalent radii's sum, unless both are Si, Ge, B or P and they share two or more N, O or C neighbours. A bond is listed as broken or made only if their distance also changes by over 0.5 Å, and a metal's contacts with metals, Si or Ge aren't listed.", "this_charge's_mean_energy_over_the_stablest_at_mid-gap_eV": {"r²SCAN": 0.0, "HSE06": 0.0}, "mean_barrier_eV": {"r²SCAN": 1.61, "r²SCAN+rVV10": 1.59, "PBEsol": 1.43, "HSE06": 1.79, "DD-PBE0": 1.71}, "methods_spread_percent_of_r²SCAN's": 22, "methods_agree_on_the_cells'_order": true, "rates": {"about": "log₁₀ of the rate a second of such a move, from each method's mean barrier, with an assumed prefactor of 10¹³ a second, no field, and the film and the charge unchanged. An error of 0.2 eV is 1.5 powers of ten at 400 °C.", "100 °C": {"r²SCAN": -8.7, "r²SCAN+rVV10": -8.5, "PBEsol": -6.3, "HSE06": -11.2, "DD-PBE0": -10.1, "r²SCAN's_slowest_and_fastest_cells": [-13.6, -5.5]}, "400 °C": {"r²SCAN": 0.9, "r²SCAN+rVV10": 1.1, "PBEsol": 2.3, "HSE06": -0.4, "DD-PBE0": 0.2, "r²SCAN's_slowest_and_fastest_cells": [-1.8, 2.8]}}, "by_cell": {"cell 1": {"search": "7 paths that a learned potential proposed, 127 pulls (20 of them drawing together atoms of the film that had lost a bond) and 9 bands met 109 sites and 26 converged saddles, in 8,485 force calls, of which the last 3,977 gained little or nothing.", "barrier_eV": {"r²SCAN": 1.48, "r²SCAN+rVV10": 1.49, "PBEsol": 1.56, "HSE06": 1.67, "DD-PBE0": 1.67}, "r²SCAN": {"lowest_site": {"film's_bonds_changed": {"broken": {"Ge–Se": 3, "Se–Se": 1}, "made": {"Ge–Se": 1, "Se–Se": 1}}, "neighbours_Å": "Se 2.58, Se 2.63, Se 2.72, Se 2.80, Se 2.81", "guest's_Bader_charge_e": 1.66, "cell's_moment_μB": 0, "film's_strain_energy_eV": 1.21, "atoms_within_3.6_Å_of_the_guest_xyz": "Se 0.91 2.28 0.77; Se -0.09 -2.56 -0.59; Se 1.70 0.21 -2.11; Se 1.38 -0.97 2.23; Se -2.68 0.28 0.81; Ge 1.89 -2.76 0.75"}, "highest_top": {"distance_from_the_lowest_site_Å": 5.9, "film's_bonds_changed_since_then": {"broken": {"Ge–Se": 1, "Se–Se": 2}, "made": {"Ge–Se": 1, "Se–Se": 1}}, "neighbours_Å": "Se 2.62, Se 2.63, Se 2.66, Se 2.68, Se 2.70, Ge 3.16", "guest's_Bader_charge_e": 1.66, "cell's_moment_μB": 0.0, "film's_strain_energy_eV": 2.21, "atoms_within_3.6_Å_of_the_guest_xyz": "Se 1.82 1.80 -0.56; Se -1.15 -2.08 1.12; Se 0.16 -1.65 -2.08; Se -2.01 1.51 0.91; Se 1.00 -0.21 2.50; Ge -2.98 -0.69 0.78; Ge 3.56 -0.02 0.00"}, "hops": [{"top_eV": 1.31, "neighbours_at_the_top_Å": "Se 2.65, Se 2.68, Se 2.76, Se 2.79, Se 2.85", "next_site_eV": 0.67, "neighbours_there_Å": "Se 2.59, Se 2.65, Se 2.76, Se 2.80, Se 2.80", "guest_moves_Å": 1.0, "film's_largest_move_Å": 1.4, "lesser_sites_passed": 2}, {"top_eV": 1.33, "neighbours_at_the_top_Å": "Se 2.54, Se 2.62, Se 2.76, Se 2.78", "next_site_eV": 0.7, "neighbours_there_Å": "Se 2.51, Se 2.54, Se 2.65, Se 2.88", "guest_moves_Å": 3.2, "film's_largest_move_Å": 0.6}, {"top_eV": 1.12, "neighbours_at_the_top_Å": "Se 2.49, Se 2.50, Se 2.71, Se 2.95", "next_site_eV": 0.84, "neighbours_there_Å": "Se 2.62, Se 2.62, Se 2.72, Se 2.74, Se 2.74, Ge 3.09", "guest_moves_Å": 3.2, "film's_largest_move_Å": 2.1, "lesser_sites_passed": 3}, {"top_eV": 1.48, "neighbours_at_the_top_Å": "Se 2.62, Se 2.63, Se 2.66, Se 2.68, Se 2.70, Ge 3.16", "next_site_eV": 0.52, "neighbours_there_Å": "Se 2.64, Se 2.66, Se 2.68, Se 2.74, Se 3.00", "guest_moves_Å": 2.0, "film's_largest_move_Å": 2.2, "lesser_sites_passed": 1}, {"top_eV": 1.19, "neighbours_at_the_top_Å": "Se 2.56, Se 2.63, Se 2.74, Se 2.91, Se 3.04", "next_site_eV": 1.02, "neighbours_there_Å": "Se 2.64, Se 2.64, Se 2.68, Se 2.79, Se 2.81", "guest_moves_Å": 4.4, "film's_largest_move_Å": 0.7, "lesser_sites_passed": 1}], "film's_bonds_changed_at_the_end": {"broken": {"Ge–Se": 1}, "made": {"Ge–Se": 1, "Se–Se": 1}}, "lasting_change_in_the_film_eV": -0.56}}, "cell 2": {"search": "3 paths that a learned potential proposed, 148 pulls (12 of them drawing together atoms of the film that had lost a bond) and 15 bands met 110 sites and 15 converged saddles, in 9,169 force calls, of which the last 3,684 gained little or nothing.", "barrier_eV": {"r²SCAN": 1.37, "r²SCAN+rVV10": 1.37, "PBEsol": 1.15, "HSE06": 1.5, "DD-PBE0": 1.43}, "r²SCAN": {"lowest_site": {"film's_bonds_changed": {"broken": {"Ge–Se": 1}}, "neighbours_Å": "Se 2.52, Se 2.65, Se 2.65, Se 2.68, Se 3.08", "guest's_Bader_charge_e": 1.65, "cell's_moment_μB": 0, "film's_strain_energy_eV": 2.33, "atoms_within_3.6_Å_of_the_guest_xyz": "Se -2.30 -0.80 -0.65; Se 0.40 2.06 1.62; Se 2.44 -0.72 0.73; Se 0.65 1.49 -2.13; Se -0.28 -1.41 2.72; Ge 1.63 0.18 2.98"}, "highest_top": {"distance_from_the_lowest_site_Å": 2.2, "film's_bonds_changed_since_then": "none", "neighbours_Å": "Se 2.55, Se 2.56, Se 2.59, Se 2.62", "guest's_Bader_charge_e": 1.64, "cell's_moment_μB": 0, "film's_strain_energy_eV": 1.99, "atoms_within_3.6_Å_of_the_guest_xyz": "Se 0.63 2.36 -0.73; Se -1.98 -0.48 1.54; Se 0.06 -1.61 -2.03; Se 1.94 -0.70 1.63; Ge 0.10 -0.32 3.36"}, "hops": [{"top_eV": 1.18, "neighbours_at_the_top_Å": "Se 2.51, Se 2.55, Se 2.56, Se 2.72", "next_site_eV": 0.96, "neighbours_there_Å": "Se 2.54, Se 2.57, Se 2.59, Se 2.70", "guest_moves_Å": 2.2, "film's_largest_move_Å": 2.1}, {"top_eV": 1.24, "neighbours_at_the_top_Å": "Se 2.55, Se 2.58, Se 2.58, Se 2.73", "next_site_eV": 0.82, "neighbours_there_Å": "Se 2.51, Se 2.56, Se 2.62, Se 2.74", "guest_moves_Å": 0.9, "film's_largest_move_Å": 2.1}, {"top_eV": 1.37, "neighbours_at_the_top_Å": "Se 2.55, Se 2.56, Se 2.59, Se 2.62", "next_site_eV": 0.93, "neighbours_there_Å": "Se 2.56, Se 2.61, Se 2.64, Se 2.68, Se 3.21", "guest_moves_Å": 0.1, "film's_largest_move_Å": 2.1}, {"top_eV": 1.26, "neighbours_at_the_top_Å": "Se 2.51, Se 2.54, Se 2.61, Se 2.67", "next_site_eV": 0.25, "neighbours_there_Å": "Se 2.71, Se 2.71, Se 2.76, Se 2.77, Se 2.78, Se 2.93", "guest_moves_Å": 3.1, "film's_largest_move_Å": 2.4, "lesser_sites_passed": 2}, {"top_eV": 1.03, "neighbours_at_the_top_Å": "Se 2.62, Se 2.64, Se 2.64, Se 2.94, Se 2.94", "next_site_eV": 0.4, "neighbours_there_Å": "Se 2.57, Se 2.68, Se 2.74, Se 2.79, Se 3.01", "guest_moves_Å": 2.2, "film's_largest_move_Å": 1.9, "lesser_sites_passed": 1}, {"top_eV": 1.28, "neighbours_at_the_top_Å": "Se 2.42, Se 2.55, Se 2.65", "next_site_eV": 0.96, "neighbours_there_Å": "Se 2.50, Se 2.75, Se 2.76, Se 2.87, Se 2.92", "guest_moves_Å": 4.4, "film's_largest_move_Å": 1.2, "lesser_sites_passed": 1}], "film's_bonds_changed_at_the_end": {"broken": {"Ge–Se": 1}, "made": {"Ge–Se": 1}}, "lasting_change_in_the_film_eV": -1.37}}, "cell 3": {"search": "4 paths that a learned potential proposed, 98 pulls and 7 bands met 99 sites and 25 converged saddles, in 7,971 force calls, of which the last 4,057 gained little or nothing.", "barrier_eV": {"r²SCAN": 1.97, "r²SCAN+rVV10": 1.91, "PBEsol": 1.58, "HSE06": 2.18, "DD-PBE0": 2.03}, "r²SCAN": {"lowest_site": {"film's_bonds_changed": {"broken": {"Se–Se": 1}}, "neighbours_Å": "Se 2.56, Se 2.56, Se 2.56, Se 2.89, Se 3.14", "guest's_Bader_charge_e": 1.65, "cell's_moment_μB": 0, "highest_filled_level": {"share_on_the_guest": 0.01}, "film's_strain_energy_eV": 1.91, "atoms_within_3.6_Å_of_the_guest_xyz": "Se -0.85 -0.12 2.41; Se 2.10 1.34 -0.60; Se -2.00 -0.83 -1.37; Se 1.48 -2.38 -0.68; Se -1.39 2.81 -0.19; Ge -0.70 -2.68 -1.67; Ge -1.50 2.04 2.10; Ge 3.31 0.54 1.15"}, "highest_top": {"distance_from_the_lowest_site_Å": 7.7, "film's_bonds_changed_since_then": {"made": {"Se–Se": 1}}, "neighbours_Å": "Se 2.58, Se 2.66, Se 2.67, Se 2.74", "guest's_Bader_charge_e": 1.65, "cell's_moment_μB": 0, "film's_strain_energy_eV": 2.22, "atoms_within_3.6_Å_of_the_guest_xyz": "Se 2.28 -0.77 0.93; Se -2.09 -1.60 0.35; Se -1.48 1.53 1.61; Se 1.22 -1.21 -2.13; Ge 1.28 -3.26 -0.39; Ge -3.48 0.44 0.60"}, "hops": [{"top_eV": 1.86, "neighbours_at_the_top_Å": "Se 2.54, Se 2.77, Se 2.82, Se 2.86", "next_site_eV": 1.08, "neighbours_there_Å": "Se 2.58, Se 2.63, Se 2.67, Se 2.72", "guest_moves_Å": 5.0, "film's_largest_move_Å": 1.5, "lesser_sites_passed": 2}, {"top_eV": 1.35, "top_is": "the highest point of a pull or a band, as no saddle converged", "neighbours_at_the_top_Å": "Se 2.57, Se 2.61, Se 2.77, Se 3.18", "next_site_eV": 0.66, "neighbours_there_Å": "Se 2.57, Se 2.57, Se 2.70, Se 2.74", "guest_moves_Å": 0.2, "film's_largest_move_Å": 2.6, "lesser_sites_passed": 1}, {"top_eV": 1.04, "neighbours_at_the_top_Å": "Se 2.47, Se 2.49, Se 2.85, Ge 2.94, Se 2.99", "next_site_eV": 0.4, "neighbours_there_Å": "Se 2.50, Se 2.57, Se 2.61, Se 2.66", "guest_moves_Å": 3.3, "film's_largest_move_Å": 0.6}, {"top_eV": 1.66, "neighbours_at_the_top_Å": "Se 2.44, Se 2.63, Ge 2.64, Se 2.67", "next_site_eV": 0.66, "neighbours_there_Å": "Se 2.55, Se 2.71, Se 2.74, Se 2.81, Se 2.92", "guest_moves_Å": 2.9, "film's_largest_move_Å": 3.8, "lesser_sites_passed": 2}, {"top_eV": 1.97, "neighbours_at_the_top_Å": "Se 2.58, Se 2.66, Se 2.67, Se 2.74", "next_site_eV": 1.39, "neighbours_there_Å": "Se 2.55, Se 2.65, Se 2.70, Se 2.70", "guest_moves_Å": 2.6, "film's_largest_move_Å": 1.6, "lesser_sites_passed": 1}, {"top_eV": 1.64, "neighbours_at_the_top_Å": "Se 2.52, Se 2.67, Se 2.69, Ge 3.07", "next_site_eV": 0.63, "neighbours_there_Å": "Se 2.56, Se 2.59, Se 2.67, Se 2.71", "guest_moves_Å": 3.1, "film's_largest_move_Å": 1.6, "lesser_sites_passed": 1}], "film's_bonds_changed_at_the_end": {"broken": {"Ge–Se": 1}, "made": {"Se–Se": 1}}, "lasting_change_in_the_film_eV": 0.0}}}, "doubts": ["Some of these results are doubtful; see the notes after them."], "notes_on_the_results": {"doubts": ["At the highest top in cell 1, in r²SCAN, r²SCAN+rVV10 and PBEsol, a hole lies in the film, or in a new bond between its anions.", "At the highest top in cell 1, in HSE06, much of the spin lies in the film, away from the guest.", "At the highest top in cell 1, the state in r²SCAN, r²SCAN+rVV10, PBEsol, HSE06 and DD-PBE0 has opposite spins on different atoms, but the structure was found without spin.", "At the lowest site in cell 1, the guest binds to or undoes a flaw of the cell's own (Ge with 2 bonds, Se with 3 bonds), which may hold some of the charge, and may be rarer in a real film.", "At the highest top in cell 2, the program questions the state or energy in HSE06 and DD-PBE0 (gap_may_close).", "In the single step over the highest top in cell 2, one of the film's atoms moves 2.1 Å, and the guest only 0.1 Å. That may be what frees the guest, or a lower chain may avoid it.", "At the lowest site in cell 3, the guest binds to or undoes a flaw of the cell's own (Se with 1 bonds), which may hold some of the charge, and may be rarer in a real film."]}, "run_times": ["further relaxations at one charge, in r²SCAN at the searches' cutoff, in our DFT code, 3 runs (103 atoms): 120 to 140 s each on one H100.", "a stretch of the search for hops, in r²SCAN at the searches' cutoff, in our DFT code, 6 runs (103 atoms): 393 to 648 s each on one H100.", "searches for saddles and their ends with a learned potential, and not DFT, 6 runs (103 atoms): 352 to 503 s each on one shared H100.", "saddles from proposed paths, in r²SCAN at the searches' cutoff, in our DFT code, 3 runs (103 atoms): 110 to 198 s each on one H100.", "bands that could complete a lower chain, in r²SCAN at the searches' cutoff, in our DFT code, 2 runs (103 atoms): 55 to 60 s each on one H100.", "single points in r²SCAN, with the search for lower states, in our DFT code, 11 runs (102 to 103 atoms): 260 to 3,653 s each on 8 vCPUs (AMD EPYC 9755).", "single points in r²SCAN, then r²SCAN+rVV10, then PBEsol, with the search for lower states, in our DFT code, 9 runs (103 atoms): 259 to 1,739 s each on 8 vCPUs (AMD EPYC 9755).", "single points in HSE06, then DD-PBE0, with the search for lower states, in our DFT code, 6 runs (103 atoms): 47 to 152 s each on one H100.", "relaxations of the film with the guest taken out, in r²SCAN at the searches' cutoff, in our DFT code, 3 runs (102 atoms): 843 to 1,302 s each on 4 vCPUs (AMD EPYC 9755).", "single points in HSE06, then DD-PBE0, with the search for lower states, in our DFT code, 3 runs (103 atoms): 854 to 3,728 s each on 16 vCPUs (AMD EPYC 9755, Intel Xeon 6975P-C, Intel Xeon Platinum 8488C)."]}